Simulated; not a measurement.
{"formula": "Cu2SnS3", "space_group": "Cc", "property": "the optical frequencies, with the atoms that move in each", "method": {"name": "lattice dynamics at Γ, starting from the crystal as relaxed in r²SCAN+D4", "program": "our DFT code", "run_in": "r²SCAN+D4", "as_run": ["Our DFT code calculated the vibrations at Γ from displacements in r²SCAN+D4, for the relaxed crystal."], "in_general": "The harmonic frequencies at the zone centre of the primitive cell are calculated in the ground state's own method and magnetic order, for a metal or an insulator. They leave out the longitudinal shift, anharmonicity and the rest of the zone, so they can't show that a crystal is stable. Against 15 or more crystals' measurements, r²SCAN's and HSE06's highest frequency was typically 2 or 3% off, more if soft. Our DFT code gives the force constants, or VASP the forces on displaced atoms, from which our own scripts take them. The scripts impose the crystal's symmetry and the acoustic sum rule, and find the modes."}, "notes": ["Our DFT code calculated the vibrations at Γ from displacements in r²SCAN+D4, for the relaxed crystal."], "structure": {"cell": {"a": 6.615, "b": 11.453, "c": 6.636, "beta": 109.65}, "sites": [["Cu", "4a", 0, 0.0815, 0], ["Cu", "4a", 0.0089, 0.2482, 0.4992], ["Sn", "4a", 0.0206, 0.4068, 0.0166], ["S", "4a", 0.3703, 0.0904, 0.1164], ["S", "4a", 0.3748, 0.2612, 0.635], ["S", "4a", 0.4061, 0.4153, 0.1352]], "relaxed_in": "r²SCAN+D4", "starting_structure": "a measured one from the Crystallography Open Database"}, "values": {"lowest_optical_vibration_at_Γ_in_cm⁻¹": 56, "highest_vibration_at_Γ_without_the_longitudinal_shift_in_cm⁻¹": 360}, "notes_on_the_results": {"notes": ["Optical vibrations at Γ in cm⁻¹, each with the element that has the largest share of its kinetic energy: 56 (48% Cu), 59 (51% Cu), 66 (76% Cu), 74 (63% Cu), 77 (49% Cu), 81 (64% Cu), 89 (63% Cu), 91 (64% Cu), 95 (55% Cu), 95 (53% Cu), 132 (72% Cu), 135 (49% Cu), 146 (82% Cu), 148 (90% Cu), 149 (77% Cu), 233 (79% S), 234 (80% S), 241 (73% S), 252 (78% S), 257 (80% S), 275 (82% S), 281 (87% S), 282 (96% S), 282 (96% S), 287 (90% S), 288 (92% S), 298 (89% S), 302 (87% S), 311 (98% S), 338 (87% S), 340 (88% S), 357 (81% S), 360 (81% S).", "Each element's frequency in cm⁻¹, if one of its atoms moved in every primitive cell, all in step, with the other atoms held, as a root mean square over sites and directions: Cu 130, Sn 164 and S 273. The root mean square of all the frequencies at Γ, with the three acoustic ones as zero, is 218 cm⁻¹."]}, "run_times": {"this_calculation": ["Our DFT code, r²SCAN+D4 finite-difference Γ-point phonons with their ground state (12 atoms, 448 k-points): 16 min on 16 vCPUs (AMD EPYC)."]}}